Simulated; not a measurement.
{"material": "amorphous Al₀.₅Sn₀.₅O₁.₀₇N₀.₄₆ on GaN", "family": "amorphous insulators on GaN and silicon carbide", "design": {"channel": "GaN", "host": "Al", "guest": "Sn", "share": 0.5, "nitrogen": 0.3}, "what": "one periodic stack of amorphous Al₀.₅Sn₀.₅O₁.₀₇N₀.₄₆ and GaN(0001), with two interfaces", "formula": "Al25Ga120Sn25H18N145O59", "method": "Quenched from the melt with the learned potential PET-MAD, and partly relaxed in r²SCAN with the channel's inner planes held. The barriers use this stack's line-up, HSE06 edges for the channel, and dielectric-dependent PBE0 edges for the vibrating glass. The channel is two mirrored halves, whose backs are capped with hydrogen and face each other across a gap.", "check_against_measurements": {"summary": "Barriers for holes were compared with 18 photoemission values from three groups, mostly of simple oxides on GaN. A change of insulator within one group's values was 0.63 eV off, against 1.03 eV for predicting no change, but among the metal oxides alone it was hardly better than predicting no change. Barriers for electrons failed the same check (1.6 eV off, no better than no change), and oxynitrides, the interface's own dipole and the other properties are unchecked.", "properties": {"barrier for holes": {"bar": "missed, with an error in a change of 0.63 eV, where 0.5 was allowed and predicting no change gives 1.03", "least_change_taken_as_resolved": "0.65 eV"}}, "failed": {"barrier for electrons": "an error in a change of 1.63 eV, against a bar of 0.50 and 1.60 for predicting no change"}}, "caveats": ["By our own rule, a cell is partly crystallised if its cations' strongest Bragg peak is over half a perfect crystal's. Glassy ones have 0.15 to 0.4 of it, and some lie between.", "The hybrid's gaps of these glasses can miss those of real films by about 2 eV either way. Silica's is 9.9 eV against a measured 8.9 (Afanas'ev and Stesmans, 2000), and MgO's barriers on GaN are 2.3 eV for holes and 0.1 for electrons, against a measured 1.2 and 2.8 (Supardan and colleagues, 2019)."], "caution": "Some of these results are doubtful; see the notes after them.", "against_photoemission": "This very pair wasn't compared. In the check's Al₂O₃ on GaN, the insulator's conduction edge over the channel's valence edge is 0.13 eV above the median of 3 series of measurements (whose values span 0.8 eV), and the barrier for holes is within 0.1 eV of the median of 2 series of measurements (whose values span 0.8 eV). In the check's Al₀.₆₄Ti₀.₃₆O₁.₆₈ on GaN, the insulator's conduction edge over the channel's valence edge is 1.55 eV above one group's measured value, and the barrier for holes is 0.66 eV above one group's measured value. Nitrogen moves the valence edge, and this design may miss by another amount.", "quench_ps": 13.8, "partly_crystallised": false, "strongest_bragg_peak_of_the_cations": 0.263, "barriers_ev": {"electrons": 0.008, "holes": -0.515}, "r2scan_gap_at_one_k_point_ev": 1.038, "largest_force_left_ev_angstrom": 0.198, "structure_from_learned_potential": {"lattice_angstrom": [[9.567, 5.524, 0.0], [-9.567, 5.524, 0.0], [0.0, 0.0, 46.494]], "sites_fractional": [["Ga", 0.0015, 0.4955, 0.6042], ["Ga", 0.1676, 0.8288, 0.6056], ["Ga", 0.9949, 0.9925, 0.6026], ["Ga", 0.1599, 0.3241, 0.6045], ["Ga", 0.3311, 0.6614, 0.6035], ["Ga", 0.3305, 0.1644, 0.6034], ["Ga", 0.4993, 0.4966, 0.6031], ["Ga", 0.663, 0.8338, 0.6016], ["Ga", 0.4973, 0.9957, 0.6031], ["Ga", 0.6649, 0.3291, 0.6026], ["Ga", 0.834, 0.6596, 0.6026], ["Ga", 0.8277, 0.1608, 0.6025], ["N", 0.1649, 0.6621, 0.5903], ["N", 0.3311, 0.9981, 0.5905], ["N", 0.1635, 0.1615, 0.5901], ["N", 0.3287, 0.4928, 0.5907], ["N", 0.4931, 0.8286, 0.5891], ["N", 0.4981, 0.3297, 0.5897], ["N", 0.6654, 0.6641, 0.5896], ["N", 0.8337, 0.9991, 0.5883], ["N", 0.6617, 0.1615, 0.5889], ["N", 0.8343, 0.4925, 0.5897], ["N", 0.0025, 0.8293, 0.5898], ["N", 0.998, 0.3293, 0.5898], ["Ga", 0.1663, 0.6663, 0.548], ["Ga", 0.3328, 0.9995, 0.5481], ["Ga", 0.1662, 0.1662, 0.5477], ["Ga", 0.3325, 0.4989, 0.548], ["Ga", 0.499, 0.8328, 0.5472], ["Ga", 0.4997, 0.3327, 0.5475], ["Ga", 0.6667, 0.6663, 0.5476], ["Ga", 0.8339, 0.0004, 0.547], ["Ga", 0.666, 0.1659, 0.5473], ["Ga", 0.8339, 0.499, 0.5476], ["Ga", 0.0011, 0.8331, 0.5478], ["Ga", 0.0001, 0.3333, 0.5478], ["N", 0.0, 0.5, 0.5338], ["N", 0.1667, 0.8333, 0.5338], ["N", 0.0, 0.0, 0.5338], ["N", 0.1667, 0.3333, 0.5338], ["N", 0.3333, 0.6667, 0.5338], ["N", 0.3333, 0.1667, 0.5338], ["N", 0.5, 0.5, 0.5338], ["N", 0.6667, 0.8333, 0.5338], ["N", 0.5, 0.0, 0.5338], ["N", 0.6667, 0.3333, 0.5338], ["N", 0.8333, 0.6667, 0.5338], ["N", 0.8333, 0.1667, 0.5338], ["Ga", 0.0, 0.5, 0.4917], ["Ga", 0.1667, 0.8333, 0.4917], ["Ga", 0.0, 0.0, 0.4917], ["Ga", 0.1667, 0.3333, 0.4917], ["Ga", 0.3333, 0.6667, 0.4917], ["Ga", 0.3333, 0.1667, 0.4917], ["Ga", 0.5, 0.5, 0.4917], ["Ga", 0.6667, 0.8333, 0.4917], ["Ga", 0.5, 0.0, 0.4917], ["Ga", 0.6667, 0.3333, 0.4917], ["Ga", 0.8333, 0.6667, 0.4917], ["Ga", 0.8333, 0.1667, 0.4917], ["N", 0.1667, 0.6667, 0.478], ["N", 0.3333, 1.0, 0.478], ["N", 0.1667, 0.1667, 0.478], ["N", 0.3333, 0.5, 0.478], ["N", 0.5, 0.8333, 0.478], ["N", 0.5, 0.3333, 0.478], ["N", 0.6667, 0.6667, 0.478], ["N", 0.8333, 1.0, 0.478], ["N", 0.6667, 0.1667, 0.478], ["N", 0.8333, 0.5, 0.478], ["N", 0.0, 0.8333, 0.478], ["N", 1.0, 0.3333, 0.478], ["Ga", 0.1667, 0.6667, 0.4359], ["Ga", 0.3333, 1.0, 0.4359], ["Ga", 0.1667, 0.1667, 0.4359], ["Ga", 0.3333, 0.5, 0.4359], ["Ga", 0.5, 0.8333, 0.4359], ["Ga", 0.5, 0.3333, 0.4359], ["Ga", 0.6667, 0.6667, 0.4359], ["Ga", 0.8333, 1.0, 0.4359], ["Ga", 0.6667, 0.1667, 0.4359], ["Ga", 0.8333, 0.5, 0.4359], ["Ga", 0.0, 0.8333, 0.4359], ["Ga", 1.0, 0.3333, 0.4359], ["N", 0.0, 0.5, 0.4221], ["N", 0.1667, 0.8333, 0.4221], ["N", 0.0, 0.0, 0.4221], ["N", 0.1667, 0.3333, 0.4221], ["N", 0.3333, 0.6667, 0.4221], ["N", 0.3333, 0.1667, 0.4221], ["N", 0.5, 0.5, 0.4221], ["N", 0.6667, 0.8333, 0.4221], ["N", 0.5, 0.0, 0.4221], ["N", 0.6667, 0.3333, 0.4221], ["N", 0.8333, 0.6667, 0.4221], ["N", 0.8333, 0.1667, 0.4221], ["Ga", 0.0, 0.5, 0.38], ["Ga", 0.1667, 0.8333, 0.38], ["Ga", 0.0, 0.0, 0.38], ["Ga", 0.1667, 0.3333, 0.38], ["Ga", 0.3333, 0.6667, 0.38], ["Ga", 0.3333, 0.1667, 0.38], ["Ga", 0.5, 0.5, 0.38], ["Ga", 0.6667, 0.8333, 0.38], ["Ga", 0.5, 0.0, 0.38], ["Ga", 0.6667, 0.3333, 0.38], ["Ga", 0.8333, 0.6667, 0.38], ["Ga", 0.8333, 0.1667, 0.38], ["N", 0.1667, 0.6667, 0.3663], ["N", 0.3333, 1.0, 0.3663], ["N", 0.1667, 0.1667, 0.3663], ["N", 0.3333, 0.5, 0.3663], ["N", 0.5, 0.8333, 0.3663], ["N", 0.5, 0.3333, 0.3663], ["N", 0.6667, 0.6667, 0.3663], ["N", 0.8333, 1.0, 0.3663], ["N", 0.6667, 0.1667, 0.3663], ["N", 0.8333, 0.5, 0.3663], ["N", 0.0, 0.8333, 0.3663], ["N", 1.0, 0.3333, 0.3663], ["H", 0.3333, 1.0, 0.3443], ["H", 0.1667, 0.1667, 0.3443], ["H", 0.3333, 0.5, 0.3443], ["H", 0.5, 0.8333, 0.3443], ["H", 0.6667, 0.6667, 0.3443], ["H", 0.6667, 0.1667, 0.3443], ["H", 0.8333, 0.5, 0.3443], ["H", 0.0, 0.8333, 0.3443], ["H", 1.0, 0.3333, 0.3443], ["Ga", 0.0108, 0.5029, 0.9992], ["Ga", 0.176, 0.8383, 0.0007], ["Ga", 0.0041, 0.0007, 0.0008], ["Ga", 0.1813, 0.3408, 0.9997], ["Ga", 0.3443, 0.6721, 0.9999], ["Ga", 0.344, 0.1763, 0.9988], ["Ga", 0.5144, 0.5062, 0.002], ["Ga", 0.6762, 0.8362, 0.9998], ["Ga", 0.5109, 0.0068, 0.998], ["Ga", 0.6795, 0.3409, 0.9991], ["Ga", 0.8469, 0.6685, 0.0008], ["Ga", 0.8405, 0.1677, 0.9988], ["N", 0.1766, 0.6703, 0.0135], ["N", 0.3435, 0.0079, 0.0122], ["N", 0.1736, 0.1701, 0.0123], ["N", 0.3447, 0.5067, 0.014], ["N", 0.5075, 0.8388, 0.013], ["N", 0.5085, 0.3372, 0.0145], ["N", 0.6798, 0.6717, 0.0145], ["N", 0.84, 0.0035, 0.0145], ["N", 0.6758, 0.1703, 0.0129], ["N", 0.8473, 0.5034, 0.0144], ["N", 0.0105, 0.8387, 0.0143], ["N", 0.0096, 0.3352, 0.012], ["Ga", 0.1677, 0.6667, 0.0557], ["Ga", 0.3354, 0.0017, 0.0552], ["Ga", 0.1679, 0.1672, 0.0554], ["Ga", 0.3348, 0.5012, 0.056], ["Ga", 0.5011, 0.8345, 0.0554], ["Ga", 0.5012, 0.3336, 0.0559], ["Ga", 0.6686, 0.6677, 0.0561], ["Ga", 0.8338, 0.0005, 0.0559], ["Ga", 0.6679, 0.1672, 0.0551], ["Ga", 0.8347, 0.5, 0.0559], ["Ga", 0.0011, 0.8339, 0.0561], ["Ga", 0.0008, 0.3334, 0.0551], ["N", 0.0, 0.5, 0.0696], ["N", 0.1667, 0.8333, 0.0696], ["N", 0.0, 0.0, 0.0696], ["N", 0.1667, 0.3333, 0.0696], ["N", 0.3333, 0.6667, 0.0696], ["N", 0.3333, 0.1667, 0.0696], ["N", 0.5, 0.5, 0.0696], ["N", 0.6667, 0.8333, 0.0696], ["N", 0.5, 0.0, 0.0696], ["N", 0.6667, 0.3333, 0.0696], ["N", 0.8333, 0.6667, 0.0696], ["N", 0.8333, 0.1667, 0.0696], ["Ga", 0.0, 0.5, 0.1117], ["Ga", 0.1667, 0.8333, 0.1117], ["Ga", 0.0, 0.0, 0.1117], ["Ga", 0.1667, 0.3333, 0.1117], ["Ga", 0.3333, 0.6667, 0.1117], ["Ga", 0.3333, 0.1667, 0.1117], ["Ga", 0.5, 0.5, 0.1117], ["Ga", 0.6667, 0.8333, 0.1117], ["Ga", 0.5, 0.0, 0.1117], ["Ga", 0.6667, 0.3333, 0.1117], ["Ga", 0.8333, 0.6667, 0.1117], ["Ga", 0.8333, 0.1667, 0.1117], ["N", 0.1667, 0.6667, 0.1255], ["N", 0.3333, 1.0, 0.1255], ["N", 0.1667, 0.1667, 0.1255], ["N", 0.3333, 0.5, 0.1255], ["N", 0.5, 0.8333, 0.1255], ["N", 0.5, 0.3333, 0.1255], ["N", 0.6667, 0.6667, 0.1255], ["N", 0.8333, 1.0, 0.1255], ["N", 0.6667, 0.1667, 0.1255], ["N", 0.8333, 0.5, 0.1255], ["N", 0.0, 0.8333, 0.1255], ["N", 1.0, 0.3333, 0.1255], ["Ga", 0.1667, 0.6667, 0.1676], ["Ga", 0.3333, 1.0, 0.1676], ["Ga", 0.1667, 0.1667, 0.1676], ["Ga", 0.3333, 0.5, 0.1676], ["Ga", 0.5, 0.8333, 0.1676], ["Ga", 0.5, 0.3333, 0.1676], ["Ga", 0.6667, 0.6667, 0.1676], ["Ga", 0.8333, 1.0, 0.1676], ["Ga", 0.6667, 0.1667, 0.1676], ["Ga", 0.8333, 0.5, 0.1676], ["Ga", 0.0, 0.8333, 0.1676], ["Ga", 1.0, 0.3333, 0.1676], ["N", 0.0, 0.5, 0.1813], ["N", 0.1667, 0.8333, 0.1813], ["N", 0.0, 0.0, 0.1813], ["N", 0.1667, 0.3333, 0.1813], ["N", 0.3333, 0.6667, 0.1813], ["N", 0.3333, 0.1667, 0.1813], ["N", 0.5, 0.5, 0.1813], ["N", 0.6667, 0.8333, 0.1813], ["N", 0.5, 0.0, 0.1813], ["N", 0.6667, 0.3333, 0.1813], ["N", 0.8333, 0.6667, 0.1813], ["N", 0.8333, 0.1667, 0.1813], ["Ga", 0.0, 0.5, 0.2234], ["Ga", 0.1667, 0.8333, 0.2234], ["Ga", 0.0, 0.0, 0.2234], ["Ga", 0.1667, 0.3333, 0.2234], ["Ga", 0.3333, 0.6667, 0.2234], ["Ga", 0.3333, 0.1667, 0.2234], ["Ga", 0.5, 0.5, 0.2234], ["Ga", 0.6667, 0.8333, 0.2234], ["Ga", 0.5, 0.0, 0.2234], ["Ga", 0.6667, 0.3333, 0.2234], ["Ga", 0.8333, 0.6667, 0.2234], ["Ga", 0.8333, 0.1667, 0.2234], ["N", 0.1667, 0.6667, 0.2372], ["N", 0.3333, 1.0, 0.2372], ["N", 0.1667, 0.1667, 0.2372], ["N", 0.3333, 0.5, 0.2372], ["N", 0.5, 0.8333, 0.2372], ["N", 0.5, 0.3333, 0.2372], ["N", 0.6667, 0.6667, 0.2372], ["N", 0.8333, 1.0, 0.2372], ["N", 0.6667, 0.1667, 0.2372], ["N", 0.8333, 0.5, 0.2372], ["N", 0.0, 0.8333, 0.2372], ["N", 1.0, 0.3333, 0.2372], ["H", 0.3333, 1.0, 0.2591], ["H", 0.1667, 0.1667, 0.2591], ["H", 0.3333, 0.5, 0.2591], ["H", 0.5, 0.8333, 0.2591], ["H", 0.6667, 0.6667, 0.2591], ["H", 0.6667, 0.1667, 0.2591], ["H", 0.8333, 0.5, 0.2591], ["H", 0.0, 0.8333, 0.2591], ["H", 1.0, 0.3333, 0.2591], ["Sn", 0.5325, 0.1993, 0.9391], ["O", 0.6689, 0.0572, 0.6901], ["O", 0.8434, 0.1417, 0.9586], ["N", 0.6802, 0.832, 0.9594], ["Sn", 0.5833, 0.9793, 0.7745], ["Al", 0.5335, 0.678, 0.9392], ["Al", 0.1421, 0.0219, 0.9082], ["O", 0.3283, 0.3579, 0.6906], ["O", 0.7139, 0.8059, 0.7496], ["Sn", 0.2677, 0.6824, 0.7353], ["O", 0.8159, 0.1953, 0.641], ["N", 0.7599, 0.1559, 0.7574], ["N", 0.585, 0.7073, 0.6895], ["O", 0.0618, 0.9562, 0.7426], ["O", 0.2871, 0.1778, 0.7507], ["Sn", 0.4555, 0.5346, 0.873], ["N", 0.0467, 0.8508, 0.7966], ["Al", 0.5317, 0.8395, 0.8772], ["Sn", 0.4006, 0.553, 0.6728], ["Al", 0.1454, 0.3068, 0.8881], ["O", 0.8317, 0.021, 0.9136], ["N", 0.2752, 0.1371, 0.8073], ["O", 0.3651, 0.6673, 0.8708], ["O", 0.2032, 0.8649, 0.8391], ["O", 0.9799, 0.0793, 0.7738], ["N", 0.6969, 0.0046, 0.8635], ["O", 0.8759, 0.5123, 0.8051], ["O", 0.3626, 0.2123, 0.9583], ["O", 0.8215, 0.3281, 0.6845], ["Al", 0.9733, 0.117, 0.9392], ["N", 0.1254, 0.1773, 0.915], ["O", 0.5104, 0.8119, 0.808], ["O", 0.356, 0.8348, 0.687], ["O", 0.7732, 0.3152, 0.8548], ["Sn", 0.7089, 0.8681, 0.8309], ["O", 0.1141, 0.2855, 0.6444], ["N", 0.4286, 0.916, 0.8577], ["O", 0.4886, 0.1495, 0.6825], ["O", 0.9201, 0.9775, 0.8484], ["O", 0.4094, 0.5242, 0.9168], ["Al", 0.1048, 0.1405, 0.7446], ["N", 0.5185, 0.5101, 0.7512], ["N", 0.0005, 0.2515, 0.6972], ["N", 0.3552, 0.4937, 0.7994], ["N", 0.676, 0.8682, 0.6406], ["Sn", 0.6791, 0.6299, 0.7224], ["O", 0.4678, 0.7941, 0.7516], ["N", 0.5227, 0.013, 0.955], ["N", 0.6295, 0.7314, 0.8673], ["O", 0.0663, 0.5322, 0.8533], ["Sn", 0.5301, 0.6645, 0.7775], ["O", 0.1802, 0.8287, 0.9605], ["O", 0.1883, 0.9777, 0.6868], ["O", 0.9859, 0.2473, 0.8671], ["Al", 0.6906, 0.5144, 0.9416], ["O", 0.5341, 0.3708, 0.9165], ["N", 0.4201, 0.9985, 0.7917], ["N", 0.8859, 0.6865, 0.848], ["O", 0.0221, 0.4924, 0.6463], ["O", 0.9682, 0.853, 0.9123], ["Al", 0.1851, 0.3696, 0.7118], ["O", 0.6547, 0.3239, 0.6431], ["Sn", 0.1019, 0.9941, 0.8309], ["Sn", 0.8426, 0.5198, 0.671], ["O", 0.3527, 0.6674, 0.9569], ["Sn", 0.3436, 0.853, 0.9343], ["Al", 0.656, 0.1747, 0.6621], ["Al", 0.6506, 0.1419, 0.8661], ["O", 0.5264, 0.5188, 0.9613], ["Al", 0.1954, 0.6713, 0.6673], ["O", 0.1545, 0.3295, 0.7491], ["O", 0.9931, 0.3251, 0.8062], ["O", 0.329, 0.6501, 0.6444], ["Al", 0.892, 0.1659, 0.7851], ["Sn", 0.7196, 0.532, 0.8224], ["N", 0.7111, 0.7121, 0.8033], ["Sn", 0.498, 0.3307, 0.6719], ["Sn", 0.8829, 0.8276, 0.771], ["N", 0.2385, 0.5537, 0.6983], ["O", 0.2078, 0.8298, 0.7395], ["O", 0.6365, 0.2113, 0.9006], ["Sn", 0.235, 0.9844, 0.7716], ["O", 0.0412, 0.6534, 0.6898], ["O", 0.8683, 0.8044, 0.6976], ["N", 0.178, 0.7195, 0.9076], ["Al", 0.8393, 0.8196, 0.9446], ["Al", 0.9452, 0.3572, 0.8435], ["O", 0.146, 0.4525, 0.906], ["O", 0.2221, 0.374, 0.9594], ["Sn", 0.014, 0.6645, 0.9366], ["Al", 0.1881, 0.5972, 0.8822], ["Al", 0.6826, 0.9824, 0.9404], ["O", 0.1797, 0.0313, 0.871], ["O", 0.2163, 0.8245, 0.6439], ["Al", 0.8734, 0.0673, 0.8761], ["O", 0.6114, 0.4628, 0.8624], ["Al", 0.6759, 0.3837, 0.8882], ["Al", 0.9731, 0.3121, 0.6598], ["O", 0.9829, 0.976, 0.6429], ["O", 0.2852, 0.3648, 0.8644], ["Sn", 0.0386, 0.6762, 0.8245], ["N", 0.6681, 0.4778, 0.6946], ["O", 0.9802, 0.9852, 0.9605], ["N", 0.8567, 0.6699, 0.9598], ["N", 0.4753, 0.082, 0.8516], ["Al", 0.3009, 0.9655, 0.8719], ["O", 0.5093, 0.0095, 0.6438], ["O", 0.317, 0.163, 0.6447], ["O", 0.8754, 0.6802, 0.7423], ["Sn", 0.7862, 0.7905, 0.6597], ["Al", 0.3393, 0.979, 0.6683], ["Sn", 0.391, 0.3425, 0.7796], ["N", 0.8403, 0.6568, 0.6422], ["Al", 0.3592, 0.8387, 0.8204], ["Sn", 0.1374, 0.1185, 0.6674], ["O", 0.2118, 0.679, 0.8062], ["Al", 0.4472, 0.1515, 0.8169], ["O", 0.749, 0.0316, 0.8038], ["O", 0.4743, 0.4675, 0.643], ["Sn", 0.549, 0.8676, 0.6725], ["Sn", 0.8137, 0.1956, 0.7168], ["Sn", 0.8041, 0.7077, 0.8839], ["N", 0.0618, 0.1593, 0.7043], ["Sn", 0.1793, 0.4893, 0.7845], ["Al", 0.1976, 0.5063, 0.9425], ["O", 0.0541, 0.5204, 0.9585], ["O", 0.5283, 0.8424, 0.9159], ["O", 0.5512, 0.3363, 0.8058], ["O", 0.8112, 0.5342, 0.9075], ["O", 0.6914, 0.6755, 0.9211], ["N", 0.6878, 0.3619, 0.9598], ["Al", 0.3799, 0.3705, 0.9401], ["O", 0.3117, 0.0104, 0.9114], ["Sn", 0.0438, 0.8121, 0.7131]]}, "structure_after_r2scan": {"lattice_angstrom": [[9.567, 5.524, 0.0], [-9.567, 5.524, 0.0], [0.0, 0.0, 46.494]], "sites_fractional": [["Ga", 0.9998, 0.4963, 0.6041], ["Ga", 0.1672, 0.8297, 0.6057], ["Ga", 0.9952, 0.9937, 0.6027], ["Ga", 0.1581, 0.3249, 0.6046], ["Ga", 0.3326, 0.6652, 0.6027], ["Ga", 0.3299, 0.164, 0.6034], ["Ga", 0.4987, 0.4965, 0.6023], ["Ga", 0.6634, 0.8363, 0.6017], ["Ga", 0.4968, 0.9965, 0.6032], ["Ga", 0.6639, 0.3291, 0.6028], ["Ga", 0.8332, 0.6602, 0.603], ["Ga", 0.8277, 0.1618, 0.6032], ["N", 0.1641, 0.663, 0.5902], ["N", 0.3307, 0.998, 0.5903], ["N", 0.1637, 0.1631, 0.5901], ["N", 0.3277, 0.4941, 0.5906], ["N", 0.4947, 0.8315, 0.5886], ["N", 0.4975, 0.3292, 0.5894], ["N", 0.6649, 0.6655, 0.5896], ["N", 0.8347, 0.0013, 0.5883], ["N", 0.6617, 0.1621, 0.5891], ["N", 0.8329, 0.4931, 0.5897], ["N", 0.0019, 0.8298, 0.5898], ["N", 0.9971, 0.3304, 0.5898], ["Ga", 0.166, 0.6665, 0.548], ["Ga", 0.3327, 0.9994, 0.5481], ["Ga", 0.1662, 0.1664, 0.5479], ["Ga", 0.332, 0.4989, 0.548], ["Ga", 0.4994, 0.8335, 0.5471], ["Ga", 0.4997, 0.3325, 0.5475], ["Ga", 0.6668, 0.6668, 0.5477], ["Ga", 0.8341, 0.0009, 0.5471], ["Ga", 0.6661, 0.1659, 0.5475], ["Ga", 0.8337, 0.4991, 0.5477], ["Ga", 0.001, 0.8331, 0.548], ["Ga", 0.9998, 0.3332, 0.5479], ["N", 0.0, 0.5, 0.5338], ["N", 0.1667, 0.8333, 0.5338], ["N", 0.0, 0.0, 0.5338], ["N", 0.1667, 0.3333, 0.5338], ["N", 0.3333, 0.6667, 0.5338], ["N", 0.3333, 0.1667, 0.5338], ["N", 0.5, 0.5, 0.5338], ["N", 0.6667, 0.8333, 0.5338], ["N", 0.5, 0.0, 0.5338], ["N", 0.6667, 0.3333, 0.5338], ["N", 0.8333, 0.6667, 0.5338], ["N", 0.8333, 0.1667, 0.5338], ["Ga", 0.0, 0.5, 0.4917], ["Ga", 0.1667, 0.8333, 0.4917], ["Ga", 0.0, 0.0, 0.4917], ["Ga", 0.1667, 0.3333, 0.4917], ["Ga", 0.3333, 0.6667, 0.4917], ["Ga", 0.3333, 0.1667, 0.4917], ["Ga", 0.5, 0.5, 0.4917], ["Ga", 0.6667, 0.8333, 0.4917], ["Ga", 0.5, 0.0, 0.4917], ["Ga", 0.6667, 0.3333, 0.4917], ["Ga", 0.8333, 0.6667, 0.4917], ["Ga", 0.8333, 0.1667, 0.4917], ["N", 0.1667, 0.6667, 0.478], ["N", 0.3333, 1.0, 0.478], ["N", 0.1667, 0.1667, 0.478], ["N", 0.3333, 0.5, 0.478], ["N", 0.5, 0.8333, 0.478], ["N", 0.5, 0.3333, 0.478], ["N", 0.6667, 0.6667, 0.478], ["N", 0.8333, 1.0, 0.478], ["N", 0.6667, 0.1667, 0.478], ["N", 0.8333, 0.5, 0.478], ["N", 0.0, 0.8333, 0.478], ["N", 1.0, 0.3333, 0.478], ["Ga", 0.1667, 0.6667, 0.4359], ["Ga", 0.3333, 1.0, 0.4359], ["Ga", 0.1667, 0.1667, 0.4359], ["Ga", 0.3333, 0.5, 0.4359], ["Ga", 0.5, 0.8333, 0.4359], ["Ga", 0.5, 0.3333, 0.4359], ["Ga", 0.6667, 0.6667, 0.4359], ["Ga", 0.8333, 1.0, 0.4359], ["Ga", 0.6667, 0.1667, 0.4359], ["Ga", 0.8333, 0.5, 0.4359], ["Ga", 0.0, 0.8333, 0.4359], ["Ga", 1.0, 0.3333, 0.4359], ["N", 0.0, 0.5, 0.4221], ["N", 0.1667, 0.8333, 0.4221], ["N", 0.0, 0.0, 0.4221], ["N", 0.1667, 0.3333, 0.4221], ["N", 0.3333, 0.6667, 0.4221], ["N", 0.3333, 0.1667, 0.4221], ["N", 0.5, 0.5, 0.4221], ["N", 0.6667, 0.8333, 0.4221], ["N", 0.5, 0.0, 0.4221], ["N", 0.6667, 0.3333, 0.4221], ["N", 0.8333, 0.6667, 0.4221], ["N", 0.8333, 0.1667, 0.4221], ["Ga", 0.0, 0.5, 0.38], ["Ga", 0.1667, 0.8333, 0.38], ["Ga", 0.0, 0.0, 0.38], ["Ga", 0.1667, 0.3333, 0.38], ["Ga", 0.3333, 0.6667, 0.38], ["Ga", 0.3333, 0.1667, 0.38], ["Ga", 0.5, 0.5, 0.38], ["Ga", 0.6667, 0.8333, 0.38], ["Ga", 0.5, 0.0, 0.38], ["Ga", 0.6667, 0.3333, 0.38], ["Ga", 0.8333, 0.6667, 0.38], ["Ga", 0.8333, 0.1667, 0.38], ["N", 0.1667, 0.6667, 0.3663], ["N", 0.3333, 1.0, 0.3663], ["N", 0.1667, 0.1667, 0.3663], ["N", 0.3333, 0.5, 0.3663], ["N", 0.5, 0.8333, 0.3663], ["N", 0.5, 0.3333, 0.3663], ["N", 0.6667, 0.6667, 0.3663], ["N", 0.8333, 1.0, 0.3663], ["N", 0.6667, 0.1667, 0.3663], ["N", 0.8333, 0.5, 0.3663], ["N", 0.0, 0.8333, 0.3663], ["N", 1.0, 0.3333, 0.3663], ["H", 0.3333, 1.0, 0.3443], ["H", 0.1667, 0.1667, 0.3443], ["H", 0.3333, 0.5, 0.3443], ["H", 0.5, 0.8333, 0.3443], ["H", 0.6667, 0.6667, 0.3443], ["H", 0.6667, 0.1667, 0.3443], ["H", 0.8333, 0.5, 0.3443], ["H", 0.0, 0.8333, 0.3443], ["H", 1.0, 0.3333, 0.3443], ["Ga", 0.0044, 0.5016, 0.9999], ["Ga", 0.1684, 0.8363, 0.0013], ["Ga", 0.9961, 0.9988, 0.0006], ["Ga", 0.1746, 0.3402, 0.9998], ["Ga", 0.3373, 0.6707, 1.0], ["Ga", 0.3361, 0.1755, 0.9994], ["Ga", 0.507, 0.5053, 0.002], ["Ga", 0.6677, 0.8354, 0.9998], ["Ga", 0.502, 0.0055, 0.9983], ["Ga", 0.6731, 0.341, 0.9993], ["Ga", 0.8386, 0.6675, 0.0006], ["Ga", 0.8321, 0.1658, 0.9994], ["N", 0.1709, 0.669, 0.014], ["N", 0.336, 0.0068, 0.0127], ["N", 0.1659, 0.1687, 0.0126], ["N", 0.3386, 0.5061, 0.0143], ["N", 0.5002, 0.8382, 0.0133], ["N", 0.502, 0.3368, 0.0148], ["N", 0.6729, 0.6711, 0.0146], ["N", 0.8328, 0.0018, 0.0147], ["N", 0.6684, 0.1695, 0.0132], ["N", 0.8415, 0.5035, 0.0145], ["N", 0.0032, 0.8372, 0.0144], ["N", 0.0029, 0.3334, 0.0124], ["Ga", 0.1673, 0.6666, 0.0559], ["Ga", 0.3344, 0.0015, 0.0553], ["Ga", 0.1666, 0.1668, 0.0554], ["Ga", 0.3342, 0.5011, 0.0561], ["Ga", 0.5, 0.8343, 0.0554], ["Ga", 0.5004, 0.3336, 0.056], ["Ga", 0.6678, 0.6676, 0.0561], ["Ga", 0.8329, 0.0001, 0.056], ["Ga", 0.6667, 0.1669, 0.0552], ["Ga", 0.8342, 0.5002, 0.056], ["Ga", 1.0, 0.8337, 0.0561], ["Ga", 0.9999, 0.3329, 0.0552], ["N", 0.0, 0.5, 0.0696], ["N", 0.1667, 0.8333, 0.0696], ["N", 0.0, 0.0, 0.0696], ["N", 0.1667, 0.3333, 0.0696], ["N", 0.3333, 0.6667, 0.0696], ["N", 0.3333, 0.1667, 0.0696], ["N", 0.5, 0.5, 0.0696], ["N", 0.6667, 0.8333, 0.0696], ["N", 0.5, 0.0, 0.0696], ["N", 0.6667, 0.3333, 0.0696], ["N", 0.8333, 0.6667, 0.0696], ["N", 0.8333, 0.1667, 0.0696], ["Ga", 0.0, 0.5, 0.1117], ["Ga", 0.1667, 0.8333, 0.1117], ["Ga", 0.0, 0.0, 0.1117], ["Ga", 0.1667, 0.3333, 0.1117], ["Ga", 0.3333, 0.6667, 0.1117], ["Ga", 0.3333, 0.1667, 0.1117], ["Ga", 0.5, 0.5, 0.1117], ["Ga", 0.6667, 0.8333, 0.1117], ["Ga", 0.5, 0.0, 0.1117], ["Ga", 0.6667, 0.3333, 0.1117], ["Ga", 0.8333, 0.6667, 0.1117], ["Ga", 0.8333, 0.1667, 0.1117], ["N", 0.1667, 0.6667, 0.1255], ["N", 0.3333, 1.0, 0.1255], ["N", 0.1667, 0.1667, 0.1255], ["N", 0.3333, 0.5, 0.1255], ["N", 0.5, 0.8333, 0.1255], ["N", 0.5, 0.3333, 0.1255], ["N", 0.6667, 0.6667, 0.1255], ["N", 0.8333, 1.0, 0.1255], ["N", 0.6667, 0.1667, 0.1255], ["N", 0.8333, 0.5, 0.1255], ["N", 0.0, 0.8333, 0.1255], ["N", 1.0, 0.3333, 0.1255], ["Ga", 0.1667, 0.6667, 0.1676], ["Ga", 0.3333, 1.0, 0.1676], ["Ga", 0.1667, 0.1667, 0.1676], ["Ga", 0.3333, 0.5, 0.1676], ["Ga", 0.5, 0.8333, 0.1676], ["Ga", 0.5, 0.3333, 0.1676], ["Ga", 0.6667, 0.6667, 0.1676], ["Ga", 0.8333, 1.0, 0.1676], ["Ga", 0.6667, 0.1667, 0.1676], ["Ga", 0.8333, 0.5, 0.1676], ["Ga", 0.0, 0.8333, 0.1676], ["Ga", 1.0, 0.3333, 0.1676], ["N", 0.0, 0.5, 0.1813], ["N", 0.1667, 0.8333, 0.1813], ["N", 0.0, 0.0, 0.1813], ["N", 0.1667, 0.3333, 0.1813], ["N", 0.3333, 0.6667, 0.1813], ["N", 0.3333, 0.1667, 0.1813], ["N", 0.5, 0.5, 0.1813], ["N", 0.6667, 0.8333, 0.1813], ["N", 0.5, 0.0, 0.1813], ["N", 0.6667, 0.3333, 0.1813], ["N", 0.8333, 0.6667, 0.1813], ["N", 0.8333, 0.1667, 0.1813], ["Ga", 0.0, 0.5, 0.2234], ["Ga", 0.1667, 0.8333, 0.2234], ["Ga", 0.0, 0.0, 0.2234], ["Ga", 0.1667, 0.3333, 0.2234], ["Ga", 0.3333, 0.6667, 0.2234], ["Ga", 0.3333, 0.1667, 0.2234], ["Ga", 0.5, 0.5, 0.2234], ["Ga", 0.6667, 0.8333, 0.2234], ["Ga", 0.5, 0.0, 0.2234], ["Ga", 0.6667, 0.3333, 0.2234], ["Ga", 0.8333, 0.6667, 0.2234], ["Ga", 0.8333, 0.1667, 0.2234], ["N", 0.1667, 0.6667, 0.2372], ["N", 0.3333, 1.0, 0.2372], ["N", 0.1667, 0.1667, 0.2372], ["N", 0.3333, 0.5, 0.2372], ["N", 0.5, 0.8333, 0.2372], ["N", 0.5, 0.3333, 0.2372], ["N", 0.6667, 0.6667, 0.2372], ["N", 0.8333, 1.0, 0.2372], ["N", 0.6667, 0.1667, 0.2372], ["N", 0.8333, 0.5, 0.2372], ["N", 0.0, 0.8333, 0.2372], ["N", 1.0, 0.3333, 0.2372], ["H", 0.3333, 1.0, 0.2591], ["H", 0.1667, 0.1667, 0.2591], ["H", 0.3333, 0.5, 0.2591], ["H", 0.5, 0.8333, 0.2591], ["H", 0.6667, 0.6667, 0.2591], ["H", 0.6667, 0.1667, 0.2591], ["H", 0.8333, 0.5, 0.2591], ["H", 0.0, 0.8333, 0.2591], ["H", 1.0, 0.3333, 0.2591], ["Sn", 0.5188, 0.2011, 0.9402], ["O", 0.6615, 0.0524, 0.69], ["O", 0.8221, 0.1363, 0.9595], ["N", 0.6607, 0.8285, 0.9595], ["Sn", 0.5672, 0.9889, 0.774], ["Al", 0.5139, 0.6749, 0.9392], ["Al", 0.1196, 0.0248, 0.9081], ["O", 0.3301, 0.3462, 0.6884], ["O", 0.7083, 0.8009, 0.7485], ["Sn", 0.2662, 0.6993, 0.7324], ["O", 0.8162, 0.2001, 0.6414], ["N", 0.7372, 0.1691, 0.7582], ["N", 0.5759, 0.7003, 0.6872], ["O", 0.0351, 0.9554, 0.7448], ["O", 0.2774, 0.1667, 0.7504], ["Sn", 0.43, 0.5307, 0.8722], ["N", 0.0242, 0.8478, 0.7986], ["Al", 0.5027, 0.8369, 0.8765], ["Sn", 0.391, 0.5446, 0.6698], ["Al", 0.119, 0.3011, 0.8897], ["O", 0.8038, 0.0136, 0.9141], ["N", 0.2473, 0.1306, 0.8075], ["O", 0.34, 0.6651, 0.871], ["O", 0.1429, 0.8568, 0.8472], ["O", 0.9828, 0.1292, 0.771], ["N", 0.6678, 0.0022, 0.8626], ["O", 0.8505, 0.5213, 0.803], ["O", 0.3492, 0.2115, 0.9594], ["O", 0.8199, 0.3286, 0.6852], ["Al", 0.9471, 0.1094, 0.9395], ["N", 0.1025, 0.1766, 0.9172], ["O", 0.4887, 0.8029, 0.8097], ["O", 0.3478, 0.8314, 0.6881], ["O", 0.7415, 0.3183, 0.8582], ["Sn", 0.6818, 0.8596, 0.8303], ["O", 0.1096, 0.2857, 0.6442], ["N", 0.3957, 0.9139, 0.8572], ["O", 0.4859, 0.1479, 0.6829], ["O", 0.8919, 0.9666, 0.8507], ["O", 0.3921, 0.5234, 0.9169], ["Al", 0.0989, 0.1462, 0.744], ["N", 0.5143, 0.5152, 0.7501], ["N", 0.9883, 0.2433, 0.6983], ["N", 0.3422, 0.4974, 0.7982], ["N", 0.6807, 0.8792, 0.6405], ["Sn", 0.6705, 0.6297, 0.721], ["O", 0.4704, 0.8084, 0.7519], ["N", 0.5035, 0.0112, 0.9555], ["N", 0.6037, 0.7293, 0.8674], ["O", 0.0366, 0.5259, 0.855], ["Sn", 0.5136, 0.6657, 0.7763], ["O", 0.1625, 0.8217, 0.9616], ["O", 0.1838, 0.9809, 0.6874], ["O", 0.953, 0.2411, 0.8719], ["Al", 0.6719, 0.5121, 0.941], ["O", 0.512, 0.3678, 0.9182], ["N", 0.4029, 0.9989, 0.7932], ["N", 0.8467, 0.6575, 0.8493], ["O", 0.0181, 0.4969, 0.646], ["O", 0.9465, 0.8552, 0.9115], ["Al", 0.1855, 0.3668, 0.7089], ["O", 0.6496, 0.3198, 0.6431], ["Sn", 0.0796, 0.9971, 0.8327], ["Sn", 0.8433, 0.5225, 0.6722], ["O", 0.3395, 0.6661, 0.9577], ["Sn", 0.3224, 0.8527, 0.9341], ["Al", 0.6543, 0.1731, 0.6624], ["Al", 0.6189, 0.1372, 0.8669], ["O", 0.5129, 0.519, 0.9617], ["Al", 0.1891, 0.6668, 0.6666], ["O", 0.1972, 0.3448, 0.7458], ["O", 0.9295, 0.2913, 0.8141], ["O", 0.3439, 0.6721, 0.643], ["Al", 0.8678, 0.1701, 0.7865], ["Sn", 0.687, 0.5215, 0.8218], ["N", 0.6872, 0.7044, 0.8034], ["Sn", 0.4983, 0.3295, 0.6719], ["Sn", 0.8613, 0.8014, 0.7717], ["N", 0.2211, 0.5312, 0.6904], ["O", 0.1997, 0.8476, 0.7406], ["O", 0.6069, 0.2054, 0.9015], ["Sn", 0.2129, 0.9819, 0.7734], ["O", 0.0393, 0.6601, 0.6903], ["O", 0.8623, 0.808, 0.6974], ["N", 0.1563, 0.7058, 0.9103], ["Al", 0.8202, 0.8162, 0.944], ["Al", 0.9123, 0.3482, 0.8476], ["O", 0.126, 0.4497, 0.907], ["O", 0.2144, 0.3786, 0.9602], ["Sn", 0.9928, 0.6542, 0.9374], ["Al", 0.1639, 0.5917, 0.8826], ["Al", 0.6584, 0.9771, 0.9404], ["O", 0.173, 0.0635, 0.8719], ["O", 0.2115, 0.825, 0.6442], ["Al", 0.841, 0.0597, 0.8767], ["O", 0.5746, 0.4523, 0.8632], ["Al", 0.6576, 0.3821, 0.8869], ["Al", 0.9722, 0.3169, 0.6613], ["O", 0.9833, 0.9761, 0.6427], ["O", 0.2541, 0.3655, 0.8648], ["Sn", 0.0121, 0.6736, 0.8256], ["N", 0.6658, 0.4766, 0.6948], ["O", 0.9586, 0.9793, 0.9609], ["N", 0.8396, 0.6674, 0.9598], ["N", 0.446, 0.0809, 0.8519], ["Al", 0.2758, 0.9735, 0.872], ["O", 0.5049, 0.0076, 0.6439], ["O", 0.3139, 0.1538, 0.6443], ["O", 0.8681, 0.6733, 0.7411], ["Sn", 0.7818, 0.7914, 0.6593], ["Al", 0.3326, 0.9796, 0.6687], ["Sn", 0.3653, 0.3482, 0.7745], ["N", 0.8296, 0.6516, 0.6426], ["Al", 0.3512, 0.8379, 0.8196], ["Sn", 0.1376, 0.122, 0.667], ["O", 0.1922, 0.6931, 0.8083], ["Al", 0.4218, 0.1539, 0.8167], ["O", 0.7291, 0.0076, 0.7996], ["O", 0.472, 0.4625, 0.6416], ["Sn", 0.5401, 0.8625, 0.671], ["Sn", 0.8024, 0.1888, 0.7182], ["Sn", 0.7813, 0.7097, 0.8834], ["N", 0.0617, 0.1634, 0.7035], ["Sn", 0.1498, 0.4828, 0.786], ["Al", 0.1845, 0.5067, 0.9426], ["O", 0.0389, 0.515, 0.9597], ["O", 0.5045, 0.8416, 0.9158], ["O", 0.5244, 0.3347, 0.8049], ["O", 0.7877, 0.5279, 0.9083], ["O", 0.673, 0.6748, 0.9211], ["N", 0.6762, 0.3637, 0.9603], ["Al", 0.3662, 0.3712, 0.9405], ["O", 0.28, 0.9989, 0.9115], ["Sn", 0.0375, 0.8209, 0.7141]]}, "definitions": "The barrier for holes is the channel's valence edge less the insulator's, and that for electrons is the insulator's conduction edge less the channel's. By our own rule, the glass's valence edge passes over one filled level for every 20 anions, which in oxides usually puts it 0.2 to 0.7 eV under the highest, and with nitrogen can put it further. Its conduction edge passes over up to as many empty levels that are spread over fewer than ten atoms.", "notes_on_the_results": {"known_limit": "Against 12 measured cases on GaN and SiC, ten of this method's conduction edges were within about 0.8 eV, as often high as low. MgO's was about 3 eV too low, and that of an oxide of Al and Ti 1.5 eV too high. So a change in the barrier for electrons between insulators was no better than predicting none. "}, "run_times": ["r²SCAN and HSE06 on the channel's crystal (4 atoms): 11 s on 16 vCPUs (Intel Xeon).", "melt, quench and vibrations of the glass with PET-MAD, 6 runs (121 atoms): 2,800 to 3,407 s each on 4 vCPUs (AMD EPYC).", "r²SCAN relaxation of the glass in the DFT code, 6 runs (121 atoms): 227 to 427 s each on 16 vCPUs (AMD EPYC).", "levels of the glass in the DFT code, once with HSE06 and twice with dielectric-dependent PBE0, 6 runs (121 atoms): 263 to 874 s each on 16 vCPUs (AMD EPYC, Intel Xeon).", "melt and quench of the insulator on the channel with PET-MAD, 10 runs (302 atoms): 871 to 1,861 s each on 16 vCPUs (AMD EPYC, Intel Xeon).", "r²SCAN relaxation of the stack in the DFT code, 10 runs (392 atoms): 388 to 1,066 s each on 16 vCPUs (AMD EPYC, Intel Xeon)."]}